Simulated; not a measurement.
{"formula": "VZn5", "space_group": "Cmmm", "property": "altermagnetism and spin splitting", "method": {"name": "r²SCAN", "program": "dft", "known_error": "Its classing of a given order agreed with a second analysis for all 137 antiferromagnets in our tests, so it is as sure as the calculated order and structure."}, "notes": ["The remaining notes are on the crystal's structure and ground state.", "r²SCAN can give a metal moments that are too large, or that the real one lacks, and can choose the wrong order."], "values": {"is_altermagnet": false, "largest_spin_moment_within_a_sphere_μB": 1.91}, "structure": {"cell": {"a": 3.866, "b": 11.047, "c": 3.946}, "sites": [["V", "2a", 0, 0, 0], ["Zn", "2c", 0.5, 0, 0.5], ["Zn", "4i", 0, 0.3272, 0], ["Zn", "4j", 0, 0.1648, 0.5]], "relaxed_in": "r²SCAN", "starting_structure": "a calculated one from the Alexandria database"}, "ground_state": {"method": "r²SCAN", "program": "dft", "energy_above_hull_meV_per_atom": 24, "magnetic_order": "antiferromagnetic"}, "notes_on_the_results": {"notes": ["In the calculated order, spins are parallel out to 3.87 Å, and opposed in all of the V–V pairs at 3.95 Å and in all at 5.52 Å. The real crystal's pattern can be another.", "It isn't an altermagnet, since a translation takes one spin's atoms to the other's, which makes the two spins' bands the same at every k-point. None of the orders that were searched is one."]}}